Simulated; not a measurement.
{"formula": "ZrIrAs", "space_group": "F-43m", "property": "lattice thermal conductivity", "of": {"temperature_K": 600}, "method": {"name": "the phonons' Boltzmann equation with three-phonon, four-phonon and isotope scattering, and wave-like tunnelling between branches, on forces from r²SCAN", "program": "The DFT code, phono3py 4.13 and FourPhonon 1.3, with our own scripts for the force constants", "known_error": "In our test of r²SCAN near 300 K on 44 crystals that are bonded in three dimensions, it lay typically 13% above single crystals' measured values and 50% above polycrystals', and one in ten was off by a factor of 2."}, "notes": ["The crystal is taken as perfectly ordered, and any mixing of its elements on one kind of site, as in a solid solution, would usually lower the conductivity, and greatly if their masses differ widely.", "The conductivity is a mean over directions, for the perfect lattice as it is at 0 K, whether or not that survives to this temperature.", "The force constants were fitted to the forces in 78 randomly displaced supercells, with Born charges found by perturbation theory with r²SCAN.", "The strongest bonds set the cubic forces' share, which says little of a loosely held atom.", "The carriers' medians are weighted by the heat that each mode carries, and that of the free path needn't be the product of the other two. These medians follow whichever modes still carry the heat, so more scattering can raise them.", "Branches are counted from the lowest at each wavevector.", "The phonons' mesh has 4,913 wavevectors, and a listed mode's share of the heat is that of all its equivalent wavevectors together. The modes nearest Γ also stand for the longer waves that the mesh misses, so their shares, and those of the lowest frequencies, depend on the mesh.", "Tunnelling between branches is in the conductivity, and is left out of the shares of the heat and of the medians.", "The grains' walls are taken to scatter every phonon.", "Wavevectors q are in the reciprocal axes of the conventional cell.", "The values leave out spin–orbit coupling.", "The remaining notes are on the crystal's structure and ground state.", "With spin–orbit coupling a gap in r²SCAN is usually too narrow, so it needn't be nearer the real one than the gap without."], "structure": {"cell": {"a": 6.123}, "sites": [["Zr", "4a", 0, 0, 0], ["Ir", "4c", 0.25, 0.25, 0.25], ["As", "4b", 0.5, 0.5, 0.5]], "relaxed_in": "r²SCAN", "starting_structure": "a calculated one from the Materials Project"}, "values": {"conductivity_W_per_m_K": 6.0, "isotopically_pure_conductivity_W_per_m_K": 6.0, "conductivity_in_100_nm_grains_W_per_m_K": 4.1, "frequency_below_which_heat_is_carried_in_100_nm_grains_cm-1": {"50%": 85, "90%": 168}, "percent_of_heat_by_the_lowest_three_branches_in_100_nm_grains": 85, "lattice_thermal_diffusivity_mm2_per_s": 2.8, "isochoric_heat_capacity_MJ_per_m3_K": 2.13, "heat_carriers": {"median_free_path_nm": 24, "median_speed_km_per_s": 2.4, "median_lifetime_ps": 7.5, "percent_of_heat_capacity_that_carries_half_the_heat": 1.8}, "frequency_below_which_heat_is_carried_cm-1": {"50%": 66, "90%": 150}, "percent_of_heat_by_frequency_cm-1": {"0 to 20": 6, "20 to 40": 25, "40 to 60": 14, "60 to 80": 14, "80 to 100": 13, "100 to 120": 11, "120 to 140": 5, "140 to 160": 3, "160 to 180": 4, "over 180": 5}, "percent_of_heat_by_branch": {"1": 24, "2": 25, "3": 41, "4": 3, "5": 1, "6": 2, "7 to 9": 4}, "modes_that_carry_the_most_heat": [{"branch": 3, "at": "q = (1/17, 1/17, 1/17)", "equivalent_wavevectors": 8, "frequency_cm-1": 28, "speed_km_per_s": 5.0, "lifetime_ps": 77, "percent_of_heat": 7.0}, {"branch": 3, "at": "q = (2/17, 0, 0)", "equivalent_wavevectors": 6, "frequency_cm-1": 31, "speed_km_per_s": 4.8, "lifetime_ps": 80, "percent_of_heat": 4.6}, {"branch": 3, "at": "q = (3/17, 1/17, 1/17)", "equivalent_wavevectors": 24, "frequency_cm-1": 52, "speed_km_per_s": 4.7, "lifetime_ps": 18, "percent_of_heat": 3.1}, {"branch": 3, "at": "q = (2/17, 2/17, 0)", "equivalent_wavevectors": 12, "frequency_cm-1": 45, "speed_km_per_s": 4.8, "lifetime_ps": 22, "percent_of_heat": 2.1}, {"branch": 1, "at": "q = (3/17, 1/17, 1/17)", "equivalent_wavevectors": 24, "frequency_cm-1": 27, "speed_km_per_s": 2.5, "lifetime_ps": 42, "percent_of_heat": 2.0}, {"branch": 1, "at": "q = (1/17, 1/17, 1/17)", "equivalent_wavevectors": 8, "frequency_cm-1": 13, "speed_km_per_s": 2.4, "lifetime_ps": 91, "percent_of_heat": 1.9}, {"branch": 2, "at": "q = (1/17, 1/17, 1/17)", "equivalent_wavevectors": 8, "frequency_cm-1": 13, "speed_km_per_s": 2.4, "lifetime_ps": 91, "percent_of_heat": 1.9}, {"branch": 2, "at": "q = (2/17, 2/17, 0)", "equivalent_wavevectors": 12, "frequency_cm-1": 25, "speed_km_per_s": 2.7, "lifetime_ps": 61, "percent_of_heat": 1.8}], "heat_capacity_weighted_anharmonic_linewidth_percent_of_frequency": 1.2, "cubic_forces_at_classical_thermal_displacements_percent_of_harmonic": 18, "four_phonon_percent_of_heat_carrying_phonons_scattering": 8, "tunnelling_percent_of_conductivity": 1}, "ground_state": {"method": "r²SCAN", "program": "dft", "energy_above_hull_meV_per_atom": 0, "magnetic_order": "none"}, "notes_on_the_results": {"notes": ["The conductivity would be 10% higher without four-phonon scattering, and 3% lower in the relaxation-time approximation.", "Our own correction for the longest sound waves, which phono3py's mesh samples poorly, gives 9% of the conductivity.", "By the fitted force constants, the lowest optical mode at Γ is 169 cm⁻¹, with 68% of its kinetic energy on As and 32% on Ir; and the lowest mode of the waves that double the cell, at L, is 85 cm⁻¹, moving the atoms mostly across the wavevector, with 79% of its kinetic energy on Ir and 17% on Zr. A mode can be low because its atoms are heavy, so these shares needn't show which atom is held most loosely.", "A separate calculation of its harmonic spectrum, by frozen waves, found no imaginary mode at its own wavevectors.", "The remaining notes are on the crystal's structure and ground state.", "At its size, the gap in r²SCAN is typically 20 to 40% too narrow, by our tests, and can be under half the real one."]}, "run_times": {"this_property": ["Drawing of randomly displaced supercells: 1 s on 4 vCPUs (AMD EPYC).", "r²SCAN single point, 76 runs: from 14 s (18 atoms, 18 k-points) to 37 s (30 atoms, 16 k-points) on 4 vCPUs (AMD EPYC), summing to 31 min.", "r²SCAN single point, 6 runs (30 atoms): from 10 s (18 k-points) to 19 s (36 k-points) on 16 vCPUs (AMD EPYC), summing to 94 s.", "r²SCAN DFPT permittivity and Born charges with their ground state (3 atoms, 9×9×9 k-mesh, further k-points of its own for the field's response): 28 s on 4 vCPUs (AMD EPYC).", "phono3py and FourPhonon, phonon Boltzmann transport with three-phonon scattering and randomly sampled four-phonon processes, after a fit of force constants to given forces (3 atoms, 4,913 three-phonon q-points): 91 s on 16 vCPUs (AMD EPYC).", "Together these used 2.9 vCPU-hours."]}}